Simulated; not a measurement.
{"formula": "Ca8Pt2Ag", "space_group": "Cm", "property": "orbital make-up of the electronic states", "method": {"name": "r²SCAN, with Löwdin's projections of the states", "program": "our DFT code", "known_error": "In our tests on 61 crystals, our DFT code and VASP agreed within 0.05 eV on a centre and 1 point on a share nine times in ten, but another choice of orbitals often changes a share by 10 to 60% of itself, and typically moves a centre by 0.1 eV, or by 0.3 for an early metal's d and 0.7 for a metal's p."}, "notes": ["Our DFT code projects the states on free atoms' orbitals, made orthogonal by Löwdin's method, and our own script averages over energy, so counts and shares are approximate.", "A shell's centre is the mean energy of the middle 80% of its filled states, over all its element's atoms, and its marks are the means around their 10% and 90% points. Its count includes its share of the bonds, so a formally empty shell has one too.", "Energies are from the Fermi level, and states are counted down to −12 eV. A shell may have gaps between its marks, so its centre is a mean and needn't be a level. Weight in a distant band can pull a mark far out, and the centre too.", "Densities of states are of both spins, and are converged to about 5%, except beside narrow peaks and in dips. Those at the Fermi level are averaged over about 0.1 eV, so beside a steep edge they take in its tail.", "The empty d shell of Ca is projected on for the shares, and not for the counts.", "The d shell of Ca is wide enough to take in part of the neighbours' states, so its weight at the Fermi level can be too high.", "These states are calculated without spin–orbit coupling, which would split Pt 5d."], "caution": "Some of these results are doubtful; see the notes after them.", "structure": {"cell": {"a": 8.987, "b": 13.146, "c": 5.926, "beta": 104.27}, "sites": [["Ca", "2a", 0, 0, 0], ["Ca", "2a", 0.2498, 0, 0.5939], ["Ca", "4b", 0.1215, 0.2632, 0.7934], ["Ca", "4b", 0.3219, 0.3659, 0.3794], ["Ca", "4b", 0.4239, 0.1347, 0.1998], ["Pt", "4b", 0.1246, 0.1859, 0.2975], ["Ag", "2a", 0.625, 0, 0.9108]], "relaxed_in": "r²SCAN", "starting_structure": "a calculated one from the Alexandria database"}, "values": {"filled_shells": {"Pt 5d": {"electrons_per_atom": 9.5, "centre_eV": -3.17, "lower_mark_eV": -3.4, "upper_mark_eV": -3.0}, "Ag 4d": {"electrons_per_atom": 9.9, "centre_eV": -4.86, "lower_mark_eV": -5.0, "upper_mark_eV": -4.7}}, "states_at_the_fermi_level_per_eV_per_atom": 0.72, "mean_states_per_eV_per_atom_in_ranges_from_the_fermi_level": {"−1.5 to 0 eV": 0.48, "−0.3 to 0 eV": 0.51, "0 to 0.3 eV": 0.73, "0 to 1.5 eV": 0.98}, "shares_at_the_fermi_level_percent": {"Ca 3d": 57, "Pt 5d": 2, "the rest": 40}, "states_at_the_fermi_level_per_eV_per_atom_of_its_element": {"Ca 3d": 0.57, "Pt 5d": 0.095, "Ag 4d": 0.027}}, "ground_state": {"method": "r²SCAN", "program": "our DFT code", "energy_above_hull_meV_per_atom": 63, "magnetic_order": "none"}, "notes_on_the_results": {"notes": ["Within 1.5 eV of the Fermi level the density of states, per eV and atom and averaged over about 0.1 eV, is highest (1.40) at +1.40 eV. Within 1.5 eV of the Fermi level it is lowest (0.31) at −1.05 eV.", "The rest of the states lies in shells that aren't named, such as most elements' outer s, or in no orbital, as between the atoms. At the Fermi level it is so large that the named shells are a poor description. Most metals' empty p shells aren't projected on, so their neighbours' counts and shares take in part of that weight."]}, "run_times": {"this_property": ["Our DFT code, r²SCAN single point with density of states, 2 runs (11 atoms, 150 k-points, 972-point k-mesh for the density of states): 84 to 88 s each on 16 vCPUs (AMD EPYC).", "Of these, the runs added for the analysis of the shells (methods run: r²SCAN) used 22 vCPU-minutes.", "Of these, the runs added for the analysis of the Fermi level (methods run: r²SCAN) used 23 vCPU-minutes.", "A calculation may also rest on runs that weren't added for it."]}}